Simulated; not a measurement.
{"guest": "I", "face": "CoSi(100)", "about": "I in place of Si, from the face inwards. That bears on whether it gathers at the face of a growing film of CoSi, or is buried in it. The face was cut from the crystal with a = 4.42 Å, with Co and Si outermost. In r²SCAN+rVV10 a thinner clean slab has a lower magnetic state, which isn't used.", "method": "Plane-wave PAW DFT in VASP 6.6.1, with its usual datasets at 450 eV. rev-vdW-DF2 made the structures, from the proposals of the learned potential PET-MAD. RPBE, BEEF-vdW and r²SCAN+rVV10 are single points on those, with all lengths scaled to each one's own lattice. The face is an ideal one, in a small cell with no other defect, and energies are electronic unless they say otherwise. The slab is Co40Si40, 9.7 Å thick with its lowest 24 atoms held, in a cell of 0.78 nm² by 23.3 Å. Its k-mesh is 3×3 for structures and 4×4 shifted for energies, which are extrapolated from a Gaussian smearing of 0.2 eV, and have a dipole correction. The slab's runs have no spin, and each state was tested for a magnet from one start in rev-vdW-DF2. Against rev-vdW-DF2's, lengths are +0.9% in RPBE, +0.3% in BEEF-vdW, -0.9% in r²SCAN+rVV10. The guest is counted from HI less ½ H2, in the gas, and the atom that it replaces from solid Si, which needn't be in equilibrium with this compound.", "search": "One Si atom was replaced in each of 4 of its planes. At each site, PET-MAD relaxed 32 starts up to 1.5 Å off the site, and DFT the lowest one or two that stayed within 2.4 Å of it and left the other atoms on theirs. Any structure in which whole planes of the film had slid was set aside, even if lower, since these values are for the unfaulted film. The guest may be lower between the atoms, on top of the face, or where a neighbour has filled the site, none of which is sought here, and nor is any barrier.", "known_errors": ["Our check against measurements, mostly quoted ones, had only lone atoms in pure metals, with no halogen and only two on a lattice site. It added the interstitials' zero-point energies. For the deepest H's energy against the enthalpy of solution in the bulk, in 14 cases (H), rev-vdW-DF2 was off by a mean 0.11 eV (24% of their mean size), and by 21% in the changes between them, which met our mark. The first figure is 42% in RPBE, 52% in BEEF-vdW and 23% in r²SCAN+rVV10. For the face's state against the deepest, beside the enthalpy of segregation, in 15 cases (C, S, Si and H), rev-vdW-DF2 was off by a mean 0.29 eV (23% of their mean size), and by 56% in the changes between them, which missed our mark. The first figure is 25% in RPBE, 25% in BEEF-vdW and 30% in r²SCAN+rVV10. Those on a lattice site were off by 0.70 eV (50%) and 0.75 eV (79%), against measurements that we had marked beforehand as weak.", "In random samples, the differences between a case's states and tops moved by a mean 0.01 eV (1% of their mean size) and at most 0.10 eV, in 174 cases, with two more k-points each way in rev-vdW-DF2. Lone atoms' formation energies then moved by a mean 0.01 eV (1% of their mean size) and at most 0.14 eV, in 171 cases. The Bader charges' grid wasn't tested.", "Our DFT code, a second code with its own datasets, differed on the energies between states and tops by a mean 0.02 eV (1% of their mean size) and at most 0.14 eV, in 122 cases, and in r²SCAN+rVV10 by a mean 0.02 eV (1% of their mean size) and at most 0.15 eV, in 122 cases. It didn't repeat the formation energies.", "On lattice sites, a larger slab moved those differences in rev-vdW-DF2 by a mean 0.11 eV (13% of their mean size) and at most 0.53 eV, in 18 cases, and the formation energies by a mean 0.09 eV (5% of their mean size) and at most 0.59 eV, in 20 cases.", "Between the atoms, a larger slab moved those differences in rev-vdW-DF2 by a mean 0.08 eV (4% of their mean size) and at most 0.37 eV, in 9 cases, and the formation energies by a mean 0.05 eV (4% of their mean size) and at most 0.20 eV, in 9 cases.", "With three times the starts, on the same potential, 1 of 119 states and 1 of 15 tops were new or over 0.05 eV lower."], "sites": [{"site_under_the_outermost_atoms_Å": 0.0, "the_guest_lies": "beside or over the vacancy, rather than in it", "formation_energy_eV": {"rev-vdW-DF2": -0.41, "RPBE": 0.18, "BEEF-vdW": -0.23, "r²SCAN+rVV10": -0.28, "range": "0.59 eV, 215% of their mean size", "signs": "differ"}, "energy_over_that_at_4.4_Å_eV": {"rev-vdW-DF2": -5.64, "RPBE": -5.73, "BEEF-vdW": -5.79, "r²SCAN+rVV10": -6.26, "range": "0.62 eV, 11% of their mean size", "signs": "agree"}, "in_rev-vdW-DF2": {"move_off_the_site_Å": 1.67, "height_over_the_clean_face's_outermost_atoms_Å": 1.39, "nearest_neighbours_Å": {"Co": [2.55, 2.6, 2.69]}, "bader_charge_e": -0.21, "largest_move_of_a_film_atom_Å": 0.12, "it_and_its_neighbours_Å": "I 0.00 0.00 1.39; Co -1.27 -0.07 -0.83; Co 0.11 2.20 0.00; Co 0.09 -2.28 -0.04"}}, {"site_under_the_outermost_atoms_Å": 0.6, "the_guest_lies": "beside or over the vacancy, rather than in it", "formation_energy_eV": {"rev-vdW-DF2": 0.43, "RPBE": 0.95, "BEEF-vdW": 0.61, "r²SCAN+rVV10": 0.56, "range": "0.52 eV, 82% of their mean size", "signs": "agree"}, "energy_over_that_at_4.4_Å_eV": {"rev-vdW-DF2": -4.81, "RPBE": -4.96, "BEEF-vdW": -4.95, "r²SCAN+rVV10": -5.42, "range": "0.61 eV, 12% of their mean size", "signs": "agree"}, "in_rev-vdW-DF2": {"move_off_the_site_Å": 2.18, "height_over_the_clean_face's_outermost_atoms_Å": 1.47, "nearest_neighbours_Å": {"Co": [2.59, 2.79, 3.01], "Si": [2.87]}, "bader_charge_e": -0.24, "largest_move_of_a_film_atom_Å": 0.12, "it_and_its_neighbours_Å": "I 0.00 0.00 1.47; Co 2.07 -0.45 -0.03; Co -2.31 -0.49 -0.01; Si -1.58 1.79 -0.11; Co 0.69 1.78 -0.86"}}, {"site_under_the_outermost_atoms_Å": 3.0, "the_guest_lies": "in the site", "formation_energy_eV": {"rev-vdW-DF2": 4.79, "RPBE": 5.5, "BEEF-vdW": 5.18, "r²SCAN+rVV10": 5.53, "range": "0.74 eV, 14% of their mean size", "signs": "agree"}, "energy_over_that_at_4.4_Å_eV": {"rev-vdW-DF2": -0.44, "RPBE": -0.4, "BEEF-vdW": -0.38, "r²SCAN+rVV10": -0.45, "range": "0.07 eV, 17% of their mean size", "signs": "agree"}, "in_rev-vdW-DF2": {"move_off_the_site_Å": 0.16, "height_over_the_clean_face's_outermost_atoms_Å": -2.83, "nearest_neighbours_Å": {"Co": [2.38, 2.41, 2.44, 2.46, 2.47, 2.5, 2.58], "Si": [2.81, 2.87, 2.9]}, "bader_charge_e": 0.02, "largest_move_of_a_film_atom_Å": 0.52, "it_and_its_neighbours_Å": "I 0.00 0.00 -2.83; Co -2.25 0.05 -2.07; Co 0.02 1.02 -0.64; Co -0.89 2.26 -2.99; Co 2.35 0.02 -2.09; Co -0.88 -2.29 -3.06; Co 1.41 -1.36 -4.38; Co 0.07 0.90 -5.25; Si 1.51 -2.26 -2.10; Si 1.46 2.35 -2.06; Si -2.27 0.91 -4.39"}}, {"site_under_the_outermost_atoms_Å": 4.4, "the_guest_lies": "in the site", "formation_energy_eV": {"rev-vdW-DF2": 5.24, "RPBE": 5.91, "BEEF-vdW": 5.56, "r²SCAN+rVV10": 5.98, "range": "0.74 eV, 13% of their mean size", "signs": "agree"}, "in_rev-vdW-DF2": {"move_off_the_site_Å": 0.06, "height_over_the_clean_face's_outermost_atoms_Å": -4.33, "nearest_neighbours_Å": {"Co": [2.41, 2.42, 2.43, 2.45, 2.45, 2.46, 2.48], "Si": [2.86, 2.86, 2.87, 2.88, 2.88, 2.89]}, "bader_charge_e": 0.01, "largest_move_of_a_film_atom_Å": 0.21, "it_and_its_neighbours_Å": "I 0.00 0.00 -4.33; Co -2.23 0.04 -5.25; Co -0.92 -2.24 -4.31; Co 0.05 -0.92 -6.58; Co 1.40 1.41 -2.90; Co 0.06 -0.85 -2.03; Co -0.88 2.30 -4.30; Co 2.30 0.05 -5.24; Si 1.48 2.29 -5.19; Si 1.44 -2.31 -5.23; Si -2.28 -0.89 -2.84; Si 2.29 -0.86 -2.80; Si -0.88 1.43 -6.68; Si -0.84 1.48 -2.00"}}], "doubts": ["Some of these results are doubtful; see the notes after them."], "notes_on_the_results": {"doubts": ["The clean slab may be a magnet, as its test with spin gave no usable energy."]}, "run_times": ["rev-vdW-DF2 single points on a crystal at several volumes in VASP, 2 runs (2 to 8 atoms): 395 to 525 s each on 16 vCPUs (AMD EPYC).", "RPBE single points on a crystal at several volumes in VASP, 2 runs (2 to 8 atoms): 23 to 93 s each on 16 vCPUs (AMD EPYC).", "BEEF-vdW single points on a crystal at several volumes in VASP, 2 runs (2 to 8 atoms): 395 to 598 s each on 16 vCPUs (AMD EPYC).", "r²SCAN+rVV10 single points on a crystal at several volumes in VASP, 2 runs (2 to 8 atoms): 354 to 367 s each on 16 vCPUs (AMD EPYC).", "a search with the learned potential PET-MAD, 5 runs (80 atoms): 54 to 114 s each on 16 vCPUs (AMD EPYC, Intel Xeon).", "rev-vdW-DF2 relaxation of a slab in VASP, with the learned potential PET-MAD choosing the steps, 7 runs (80 atoms): 833 to 1,669 s each on 16 vCPUs (AMD EPYC, Intel Xeon).", "rev-vdW-DF2 single point on a slab in VASP, with Bader's charges by critic2, 5 runs (80 atoms): 711 to 1,088 s each on 16 vCPUs (AMD EPYC, Intel Xeon).", "RPBE, BEEF-vdW and r²SCAN+rVV10 single points on a slab in VASP, 5 runs (80 atoms): 2,099 to 4,597 s each on 16 vCPUs (AMD EPYC, Intel Xeon).", "rev-vdW-DF2 test for spin in VASP, 5 runs (80 atoms): 3,957 to 14,638 s each on 16 vCPUs (AMD EPYC, Intel Xeon).", "rev-vdW-DF2 relaxation of a molecule, and its single points in four functionals, in VASP, 2 runs (2 atoms): 132 to 291 s each on 16 vCPUs (AMD EPYC, Intel Xeon)."]}